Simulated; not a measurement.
{"formula": "HC(NH2)2SnI3", "space_group": "Amm2", "property": "large polarons", "method": {"name": "r²SCAN, by Fröhlich's model and Feynman's solution of it, from the band masses, the Born charges and the vibrations at Γ", "program": "dft", "known_error": "In our tests on six simple semiconductors and halides, the electrons' coupling lay within 20% of the value that follows from measurements in five (listed by Devreese, arXiv:cond-mat/0004497) and was half of it in CuCl (whose measured phonon we took from memory), and holes, edges of d or f bands and compounds of Pb, Bi or Po weren't tested."}, "notes": ["The values leave out spin–orbit coupling.", "The remaining notes are on the crystal's structure and ground state.", "With spin–orbit coupling a gap in r²SCAN is usually too narrow, so it needn't be nearer the real one than the gap without."], "caution": "Some of these results are doubtful; see the notes after them.", "structure": {"cell": {"a": 6.483, "b": 8.69, "c": 9.141}, "sites": [["Sn", "2a", 0, 0, 0], ["C", "2b", 0.5, 0, 0.475], ["N", "4c", 0.3226, 0, 0.5421], ["H", "2b", 0.5, 0, 0.3562], ["H", "4c", 0.1925, 0, 0.4817], ["H", "4c", 0.3104, 0, 0.6525], ["I", "2b", 0.5, 0, -0.015], ["I", "4d", 0, 0.2431, 0.2781]], "relaxed_in": "r²SCAN", "starting_structure": "a calculated one from the Materials Project"}, "values": {"electron_frohlich_coupling": null, "electron_polaron_binding_meV": null, "electron_polaron_mass_m_e": null, "hole_frohlich_coupling": null, "hole_polaron_binding_meV": null, "hole_polaron_mass_m_e": null, "mean_longitudinal_polar_phonon_meV": null}, "ground_state": {"method": "r²SCAN", "program": "dft", "energy_above_hull_meV_per_atom": 58, "magnetic_order": "none"}, "notes_on_the_results": {"notes": ["A vibration at Γ is imaginary, at 147i cm⁻¹, so the crystal would distort. That vibration's kinetic energy is 56% N and 44% H. The model can't be solved with that vibration. ε∞, which doesn't depend on the vibrations, is 6.44.", "The remaining notes are on the crystal's structure and ground state.", "At its size, the gap in r²SCAN is typically 20 to 40% too narrow, by our tests, and can be under half the real one."]}, "run_times": {"this_property": ["r²SCAN DFPT Γ-point phonons, permittivity and Born charges with their ground state (12 atoms, 96 k-points, 10×10×10 k-mesh for the density and further k-points of its own for the field's response): 6.5 min on 16 vCPUs (Intel Xeon).", "r²SCAN single point with band energies (12 atoms, 96 k-points, bands at 56 k-points): 6 s on 16 vCPUs (AMD EPYC).", "Together these used 1.8 vCPU-hours."]}}